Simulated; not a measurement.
{"formula": "MgGeAs2", "space_group": "I-42d", "property": "vacancy", "of": {"defect": "As vacancy", "charge": 0}, "method": {"name": "r²SCAN supercell, relaxed in a fixed cell", "program": "dft", "known_error": "In 25 pure metals the vacancy's energy was 0.3 eV from the measured one on average and up to 1.1 eV off, and five vacancies other than O's in compounds with a gap were 0.2 to 1.1 eV too low; no alloy or metallic compound was checked, and of magnetic compounds only two oxides, whose O vacancies were 0.3 and 0.9 eV too high."}, "notes": ["It is in a supercell of 64 atoms that repeats every 11.9 Å.", "In the compound the chemical potential of As is at most its element's, and wherever it is lower, the vacancy costs less by as much.", "Only the neutral defect was calculated, though in a crystal with a gap a charged one may cost less.", "The remaining notes are on the crystal's structure and ground state.", "The gap in r²SCAN is typically 20 to 30% too narrow, by our tests."], "structure": {"cell": {"a": 5.962, "c": 11.097}, "sites": [["Mg", "4a", 0, 0, 0], ["Ge", "4b", 0, 0, 0.5], ["As", "8d", 0.2752, 0.25, 0.125]], "relaxed_in": "r²SCAN", "starting_structure": "a calculated one from the Materials Project"}, "values": {"formation_energy_with_its_atom_put_in_its_element_eV": 2.36, "the_same_with_no_atom_moved_eV": 2.71, "element_as": "black As (space group Cmce, not its usual form)", "change_of_net_moment_muB": 1.0}, "ground_state": {"method": "r²SCAN", "program": "dft", "energy_above_hull_meV_per_atom": 8, "magnetic_order": "none"}, "notes_on_the_results": {"notes": ["Relaxing moves the nearest atoms: 2 Ge by 0.26 Å inwards on average; 2 Mg by 0.02 Å inwards on average.", "The crystal's gap in r²SCAN is 1.22 eV, and the vacancy leaves 1.0 empty states in it, about 0.5 eV above the valence band (from 0.0 to 0.6 eV in this cell). Its filled levels lie up to about 0.1 eV above the valence band, so any electrons that it frees lie there or lower.", "A learned potential (PET-OMat) gave DFT its first guess, and found no other low minimum by pushing the atoms around this vacancy."]}, "run_times": {"this_property": ["The learned potential PET-OMat, relaxations of a supercell with a vacancy (63 atoms, 1 defect position): 75 s on 16 vCPUs (AMD EPYC).", "r²SCAN relaxation in a fixed cell, 3 runs (9 k-points): from 40 s (64 atoms, 5 steps) to 1.7 min (63 atoms, spin-polarised, 5 steps) on 16 vCPUs (AMD EPYC), summing to 3.2 min.", "r²SCAN single point, 4 runs (63 atoms, spin-polarised): from 56 s (9 k-points) to 97 s (16 k-points) on 16 vCPUs (AMD EPYC), summing to 4.7 min.", "r²SCAN single point, 2 runs (8 atoms): 4 s (72 k-points) and 28 s (128 k-points) on 4 vCPUs (AMD EPYC).", "Together these used 2.5 vCPU-hours.", "Its runs, timed or not, include those on the perfect crystal, but not any shared ones behind its element's energy."]}}